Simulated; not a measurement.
{"formula": "NbC", "space_group": "Fm-3m", "property": "the elastic constants, and the bulk, shear and Young's moduli", "method": {"name": "small strains, starting from the crystal as relaxed in revPBE+D3", "program": "our DFT code", "run_in": "revPBE+D3", "as_run": ["Our DFT code strained the relaxed crystal, in revPBE+D3."], "in_general": "The cell is strained slightly along each independent direction, its atoms are relaxed, and the elastic constants are read from the stresses, in the ground state's own method and magnetic order. The moduli are Hill's means for a dense polycrystal at 0 K. They say how a perfect crystal gives at first, and nothing of when it yields or breaks. Our DFT code, VASP or ABINIT gives the forces and stresses, and our own scripts fit the constants to them. Outside our DFT code they also relax the atoms, and they correct VASP's stress for its cutoff."}, "notes": ["Our DFT code strained the relaxed crystal, in revPBE+D3."], "values": {"bulk_modulus_in_GPa": 324, "shear_modulus_in_GPa": 225, "Young's_modulus_in_GPa": 548}, "structure": {"cell": {"a": 4.43}, "sites": [["Nb", "4a", 0, 0, 0], ["C", "4b", 0.5, 0.5, 0.5]], "relaxed_in": "revPBE+D3", "starting_structure": "a measured one from the Crystallography Open Database"}, "notes_on_the_results": {"notes": ["Elastic constants in GPa (atoms relaxed under strains of about 2%): C₁₁ = 749, C₁₂ = 111, C₄₄ = 177.", "A polycrystal, by Hill's mean: bulk modulus 324 GPa, shear modulus 225 GPa, Young's modulus 548 GPa, Poisson's ratio 0.22."]}, "run_times": {"this_calculation": ["Our DFT code, revPBE+D3 relaxation in a fixed cell for the elastic constants, 2 runs (2 atoms, 26×26×26 k-mesh, 1 step): 4 to 8 s each on 16 vCPUs (Intel Xeon)."]}}